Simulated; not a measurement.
{"formula": "MoSi2", "space_group": "I4/mmm", "property": "band gap", "method": {"name": "HSE06, without phonons or spin–orbit coupling", "program": "dft", "known_error": "In our tests HSE06 closed several narrow gaps, of up to 0.3 eV, and an optical one of 0.75 eV. A zero can also be false where the real crystal has a lower symmetry."}, "values": {"band_gap_eV": 0.0}, "structure": {"cell": {"a": 3.202, "c": 7.819}, "sites": [["Mo", "2a", 0, 0, 0], ["Si", "4e", 0, 0, 0.3353]], "relaxed_in": "r²SCAN", "starting_structure": "a measured one from the Crystallography Open Database"}, "ground_state": {"method": "r²SCAN", "program": "dft", "energy_above_hull_meV_per_atom": 0, "band_gap_eV": 0.0, "magnetic_order": "none"}, "run_times": {"this_property": ["HSE06 single point (3 atoms, 432 k-points): 5 s on 16 vCPUs (AMD EPYC)."]}}